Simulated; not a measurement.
{"material": "amorphous Hf₅₆Ta₂₃Y₂₁ oxide", "family": "amorphous high-κ oxides", "design": {"base": "Hf", "second": "Ta", "second_percent": 23, "third": "Y", "third_percent": 21, "fourth": null, "fourth_percent": 0, "nitrogen": 0}, "nominal_atomic_percent": {"Hf": 18.6, "O": 66.78, "Ta": 7.64, "Y": 6.98}, "method": "One cell of this glass, which learned potentials quenched from the melt and DFT then relaxed. One cell's values scatter about the glass's. Springs kept the hot anions from pairing. So fast a quench leaves more disorder than a real glass has, and the composition may really crystallise or unmix. VASP then calculated the cells in r²SCAN+rVV10 at one k-point, without spin. A cell counts as relaxed if no force is over 0.15 eV/Å. A learned potential proposes how the ions follow a strain or a field, and directions in which it slides are pinned. That can leave one cell's modulus a fifth too high. The moduli are Voigt's averages, an upper bound. Neighbours are counted within 1.32 times the cation's usual distance to its three nearest anions, and their means are over the cations. The mean bond length averages each kind of bond's median. The formation energy is from the elements' crystals and molecules, whose runs had their own cutoff and k-meshes, with no correction. The electrons' responses are plain r²SCAN's. The spectrum is of independent electrons on a finer mesh, with the empty bands raised by HSE06's shift. Tauc's line is fitted where α is 30,000 to 200,000 per cm, and no gap is given where it ends well below the cells' lowest transitions. The index is at 633 nm, from ε∞ in a finite field, with that spectrum's dispersion.", "check_against_measurements": {"summary": "Against measurements on dense films and bulk glasses of oxides and oxynitrides, this method's mean error, and its root-mean-square error in a change, were: density 1% low and 5% (45 cases); Young's modulus 18% low and 21% (29 cases); index 1% high and 3% (34 cases); dielectric constant κ 3% low and 37% (76 cases); Tauc gap 13% low and 23% (31 cases, and 1 with no value). Over amorphous materials of all sorts, they were 1% high and 2% for 50 bond lengths, and 1% high and 13% for 53 coordination numbers. No formation energy or thermal conductivity was compared.", "properties": {"density": {"bar": "met", "least_change_taken_as_resolved": "12%"}, "Young's modulus": {"bar": "missed, with an error in a change of 21% (23% among films), against a bar of 11% and 64% for predicting no change", "least_change_taken_as_resolved": "26%"}, "refractive index": {"bar": "missed, with an error in a change of 4.1% among films, against a bar of 3.5% and 19% for predicting no change", "least_change_taken_as_resolved": "7%"}, "dielectric constant κ": {"bar": "missed, with an error in a change of 37% (45% among films), against a bar of 15% and 90% for predicting no change", "least_change_taken_as_resolved": "57%"}, "Tauc gap": {"bar": "missed, with an error in a change of 23%, against a bar of 9% and 39% for predicting no change", "least_change_taken_as_resolved": "26%"}, "mean bond length": {"bar": "missed, with an error in a change of 2.7% among films, against a bar of 2% and 22% for predicting no change", "least_change_taken_as_resolved": "4%"}, "mean coordination number": {"bar": "missed, with an error in a change of 13% (15% among films), against a bar of 10% and 69% for predicting no change", "least_change_taken_as_resolved": "17%"}}}, "atoms_in_the_cell": {"Hf": 19, "O": 66, "Ta": 7, "Y": 7}, "density_g_per_cm3": 8.377, "youngs_modulus_gpa": 133.411, "mean_coordination": 6.333, "mean_bond_length_angstrom": 2.123, "formation_energy_ev_per_atom": -3.611, "static_dielectric_constant": 18.651, "refractive_index": 2.096, "tauc_gap_ev": 5.012, "bulk_modulus_gpa": 111.953, "shear_modulus_gpa": 51.257, "electronic_dielectric_constant": 4.254, "hse06_gap_between_levels_at_gamma_ev": 4.614, "failures": [], "structure_from_the_learned_potential": {"cubic_cell_side_angstrom": 10.819, "positions_angstrom": {"Hf": [[1.71, 2.072, 7.493], [9.379, 1.397, 3.744], [0.914, 10.031, 4.395], [6.125, 1.912, 2.472], [3.536, 10.705, 1.635], [2.238, 6.217, 9.249], [5.313, 5.845, 10.718], [4.471, 8.689, 4.944], [7.792, 3.342, 10.012], [7.238, 6.471, 5.641], [6.154, 8.478, 2.37], [2.361, 1.975, 3.894], [4.96, 5.533, 3.315], [2.263, 9.564, 7.21], [1.939, 5.645, 5.056], [2.499, 7.548, 2.176], [0.742, 8.918, 10.491], [6.06, 10.728, 10.207], [4.337, 4.543, 6.784]], "O": [[8.867, 1.089, 5.816], [0.136, 5.953, 5.861], [0.696, 8.932, 6.111], [0.222, 3.247, 6.97], [5.726, 7.252, 4.106], [5.613, 9.547, 8.724], [8.041, 10.71, 10.327], [0.141, 3.996, 0.608], [6.34, 8.277, 6.396], [9.69, 3.405, 3.247], [8.426, 7.771, 4.737], [7.349, 2.264, 4.151], [4.232, 1.384, 3.119], [8.67, 6.373, 7.083], [3.287, 0.355, 7.916], [7.98, 5.058, 0.182], [7.901, 0.544, 2.396], [3.633, 3.034, 8.016], [1.492, 2.548, 9.458], [5.505, 3.827, 2.36], [10.764, 0.011, 10.338], [1.328, 6.87, 0.195], [6.142, 0.542, 6.327], [9.777, 5.798, 2.121], [8.512, 4.017, 6.092], [3.852, 8.283, 6.953], [2.438, 9.121, 0.819], [5.408, 1.43, 8.968], [0.998, 8.35, 3.349], [5.111, 1.182, 0.733], [1.541, 2.752, 2.046], [10.402, 9.117, 1.349], [2.431, 1.065, 0.381], [0.34, 5.819, 8.521], [3.971, 8.917, 2.843], [3.12, 1.962, 5.864], [2.903, 10.008, 5.282], [5.78, 4.029, 9.971], [6.072, 9.723, 4.018], [1.435, 5.861, 2.948], [6.852, 5.115, 4.226], [4.083, 7.091, 9.363], [3.932, 6.212, 1.638], [3.899, 4.615, 4.854], [3.317, 4.859, 10.219], [9.69, 10.108, 3.982], [6.52, 6.986, 9.508], [5.349, 9.495, 0.798], [0.528, 1.282, 4.58], [9.936, 7.985, 9.74], [0.755, 0.358, 7.592], [8.839, 9.619, 7.442], [7.849, 2.166, 8.076], [2.644, 5.562, 7.103], [7.45, 2.675, 1.075], [6.353, 6.472, 1.716], [8.027, 8.891, 1.814], [5.678, 5.945, 7.059], [1.417, 3.826, 4.285], [2.034, 0.155, 2.948], [9.638, 2.188, 10.185], [5.701, 3.031, 6.459], [1.599, 8.332, 8.684], [9.123, 4.426, 8.852], [10.294, 1.07, 1.815], [3.218, 7.056, 4.309]], "Ta": [[9.987, 4.812, 7.21], [4.721, 1.386, 7.177], [0.559, 1.984, 0.257], [5.489, 7.782, 8.149], [0.399, 4.311, 2.519], [9.089, 10.484, 1.123], [7.551, 2.434, 6.189]], "Y": [[7.86, 4.573, 2.3], [9.715, 7.831, 3.023], [9.487, 0.601, 8.432], [10.151, 7.93, 7.526], [9.9, 5.894, 10.485], [3.833, 2.721, 10.219], [7.802, 9.828, 5.52]]}}, "structure_relaxed_by_dft": {"cubic_cell_side_angstrom": 10.789, "positions_angstrom": {"Hf": [[1.707, 2.062, 7.467], [9.363, 1.396, 3.733], [0.917, 9.997, 4.381], [6.113, 1.885, 2.464], [3.534, 10.665, 1.623], [2.225, 6.199, 9.231], [5.308, 5.83, 10.695], [4.459, 8.676, 4.93], [7.757, 3.324, 9.973], [7.219, 6.448, 5.628], [6.125, 8.443, 2.36], [2.359, 1.966, 3.876], [4.942, 5.505, 3.314], [2.26, 9.534, 7.194], [1.934, 5.634, 5.043], [2.486, 7.523, 2.157], [0.748, 8.905, 10.465], [6.05, 10.689, 10.168], [4.319, 4.532, 6.788]], "O": [[8.852, 1.101, 5.789], [0.127, 5.932, 5.848], [0.705, 8.885, 6.089], [0.181, 3.209, 6.976], [5.709, 7.229, 4.107], [5.572, 9.538, 8.677], [8.022, 10.687, 10.287], [0.14, 3.981, 0.598], [6.334, 8.259, 6.375], [9.669, 3.387, 3.241], [8.414, 7.746, 4.727], [7.34, 2.29, 4.121], [4.215, 1.38, 3.109], [8.633, 6.374, 7.085], [3.269, 0.358, 7.918], [7.94, 5.036, 0.193], [7.876, 0.537, 2.399], [3.621, 3.02, 8.002], [1.496, 2.533, 9.426], [5.475, 3.803, 2.343], [10.744, 0.019, 10.299], [1.325, 6.863, 0.219], [6.144, 0.56, 6.3], [9.758, 5.775, 2.116], [8.467, 4.045, 6.06], [3.846, 8.247, 6.929], [2.45, 9.093, 0.804], [5.414, 1.444, 8.958], [1.002, 8.317, 3.334], [5.093, 1.157, 0.734], [1.555, 2.746, 2.024], [10.389, 9.095, 1.348], [2.418, 1.043, 0.375], [0.333, 5.796, 8.512], [3.971, 8.889, 2.834], [3.112, 1.962, 5.849], [2.897, 10.002, 5.277], [5.754, 4.026, 9.92], [6.061, 9.708, 3.996], [1.446, 5.844, 2.946], [6.818, 5.092, 4.21], [4.078, 7.059, 9.34], [3.935, 6.202, 1.637], [3.876, 4.604, 4.858], [3.298, 4.843, 10.208], [9.67, 10.074, 3.952], [6.512, 6.983, 9.499], [5.336, 9.449, 0.778], [0.531, 1.276, 4.565], [9.904, 7.976, 9.722], [0.762, 0.336, 7.549], [8.809, 9.616, 7.419], [7.825, 2.18, 8.041], [2.623, 5.549, 7.099], [7.418, 2.652, 1.065], [6.341, 6.447, 1.724], [8.005, 8.865, 1.808], [5.672, 5.926, 7.047], [1.411, 3.811, 4.273], [2.034, 0.142, 2.939], [9.599, 2.186, 10.155], [5.672, 3.027, 6.439], [1.606, 8.299, 8.671], [9.065, 4.428, 8.83], [10.272, 1.065, 1.806], [3.21, 7.044, 4.305]], "Ta": [[9.947, 4.807, 7.196], [4.707, 1.376, 7.171], [0.561, 1.976, 0.256], [5.479, 7.756, 8.121], [0.399, 4.3, 2.512], [9.066, 10.449, 1.11], [7.518, 2.443, 6.15]], "Y": [[7.832, 4.537, 2.303], [9.69, 7.81, 3.014], [9.469, 0.632, 8.377], [10.111, 7.922, 7.514], [9.858, 5.885, 10.468], [3.823, 2.714, 10.217], [7.786, 9.803, 5.49]]}}, "run_times": ["melt and quench on the learned potential PET-MAD-S 1.6 (with VASP's single points, to correct its pressure), 6 runs (96 to 102 atoms): 3,623 to 5,974 s each on 4 vCPUs (Intel Xeon).", "r²SCAN+rVV10 relaxation in VASP, 6 runs (96 to 102 atoms): 300 to 687 s each on 16 vCPUs (AMD EPYC, Intel Xeon).", "r²SCAN response to a field in VASP, 4 runs (97 to 102 atoms): 951 to 2,347 s each on 16 vCPUs (AMD EPYC, Intel Xeon).", "r²SCAN+rVV10 force constants in VASP, 4 runs (97 to 102 atoms): 573 to 809 s each on 16 vCPUs (AMD EPYC).", "r²SCAN+rVV10 elastic constants in VASP, 6 runs (96 to 102 atoms): 929 to 1,667 s each on 16 vCPUs (AMD EPYC, Intel Xeon).", "HSE06 levels in VASP, 4 runs (97 to 102 atoms): 278 to 382 s each on 16 vCPUs (AMD EPYC).", "r²SCAN optical spectrum in VASP, 4 runs (97 to 102 atoms): 743 to 1,313 s each on 16 vCPUs (AMD EPYC, Intel Xeon)."]}